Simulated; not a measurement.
{"formula": "FePt4Ag", "space_group": "P4/mmm", "property": "magnetic moments under pressure", "method": {"name": "r²SCAN, from cells of slightly less and more volume with the shape and atoms relaxed, at 0 K", "program": "dft", "known_error": "In our tests of r²SCAN on three strongly magnetic metals, the net moment's fall with pressure was within 12% of the measured one in two of them, but three times too small in YFe₂, and in 29 crystals whose d ln m/d ln V was 1 or more, another meta-GGA found no magnetic order in half, and typically differed by a factor of two in the rest."}, "notes": ["The values leave out spin–orbit coupling.", "The remaining notes are on the crystal's structure and ground state.", "r²SCAN puts the magnetic metals Cr, Fe and Co too low in energy beside many of their compounds, so one that has been made can seem unstable, most of all where that element is among its competing phases.", "r²SCAN can give a metal moments that are too large, or that the real one lacks, and can choose the wrong order."], "caution": "The crystal's structure or ground state is in some doubt; see the notes after the results.", "structure": {"cell": {"a": 2.75, "c": 11.993}, "sites": [["Fe", "1a", 0, 0, 0], ["Pt", "2g", 0, 0, 0.3225], ["Pt", "2h", 0.5, 0.5, 0.1508], ["Ag", "1d", 0.5, 0.5, 0.5]], "relaxed_in": "r²SCAN", "starting_structure": "a calculated one from the Alexandria database"}, "values": {"log_moment_slope_with_log_volume": 0.28, "hydrostatic_bulk_modulus_GPa": 212}, "ground_state": {"method": "r²SCAN", "program": "dft", "energy_above_hull_meV_per_atom": 76, "magnetic_order": "ferromagnetic", "kind_of_order_is_decided_in_this_method": false}, "notes_on_the_results": {"notes": ["With 2% less and more volume (steps of 0.02 in ln V), and the shape and atoms relaxed, in the same magnetic order, the pressure changes by +4.48 and −4.00 GPa, which is a bulk modulus of 212 GPa. Each 1% of volume changes a by 0.29% and c by 0.43%.", "The integral of the spin density's size, which is 0.73 μB per atom, changes by −0.56% when squeezed and by +0.55% when stretched, so d ln m/d ln V is 0.28. The net moment changes by −0.019 and +0.019 μB per formula unit.", "The remaining notes are on the crystal's structure and ground state.", "The magnetic order is undecided, since the lowest states are too close to rank with confidence."]}, "run_times": {"this_property": ["r²SCAN relaxation in a fixed cell, 7 runs (6 atoms, 972 k-points, spin-polarised): from 14 s (3 steps) to 27 s (1 step) on 16 vCPUs, summing to 2.1 min."]}}